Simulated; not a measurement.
{"formula": "Ac2TiVO6", "space_group": "P2_1/c", "property": "magnetic ground state among collinear orders", "method": {"name": "r²SCAN+U (U = 1.4 eV on Ti and 1 eV on V)", "program": "dft", "known_error": "On oxides and halides with a U in our tests, it told rightly whether a magnet has a net moment or is an antiferromagnet in 158 of 184, missed measured ordered moments by 0.3 μB on average, and gave an order to 10 of 11 that really have none."}, "notes": ["The moments are spins alone, and a site's is that within a sphere whose radius is about 0.4 of its atom's shortest bond.", "The values with spin–orbit coupling rest on a further run, with no atom moved and the spins started along c. All the others leave it out.", "In our tests on oxides, the gap in r²SCAN with a U missed measured ones by 0.5 eV on average, and was about as often too wide as too narrow."], "caution": "Some of these results are doubtful; see the notes after them.", "values": {"magnetic_order": "antiferromagnetic", "kind_of_order_is_decided_in_this_method": true, "net_moment_μB_per_formula_unit": 0.0, "site_moments_μB": {"Ti": [0.05, -0.05], "V": [2.03, -2.03]}, "with_spin_orbit": {"sizes_of_spin_moments_μB": {"V": 2.03}}, "without_it_on_the_same_k_points": {"sizes_of_spin_moments_μB": {"V": 2.03}}, "list_of_orders": [{"order": "the ground state's order (spins opposed in 3/5 of the V–V pairs at 5.67 Å and all at 5.71 Å)", "energy_meV_per_magnetic_atom": -30}, {"order": "spins opposed in 4/5 of the V–V pairs at 5.67 Å and none at 5.71 Å", "energy_meV_per_magnetic_atom": -29}, {"order": "spins opposed in 3/5 of the V–V pairs at 5.67 Å and none at 5.71 Å", "energy_meV_per_magnetic_atom": -22}, {"order": "spins opposed in 2/5 of the V–V pairs at 5.67 Å and all at 5.71 Å", "energy_meV_per_magnetic_atom": -21}, {"order": "parallel spins", "energy_meV_per_magnetic_atom": 0}]}, "structure": {"cell": {"a": 5.702, "b": 5.652, "c": 9.817, "beta": 125.4}, "sites": [["Ac", "4e", 0.2472, 0.0123, 0.7502], ["Ti", "2a", 0, 0, 0], ["V", "2d", 0.5, 0, 0.5], ["O", "4e", 0.1954, 0.2402, 0.4692], ["O", "4e", 0.2273, 0.7278, 0.4696], ["O", "4e", 0.3003, 0.0051, 0.2424]], "relaxed_in": "r²SCAN+U (U = 1.4 eV on Ti and 1 eV on V)", "starting_structure": "a calculated one from the Alexandria database"}, "ground_state": {"method": "r²SCAN+U", "program": "dft", "energy_above_hull_meV_per_atom": 0}, "notes_on_the_results": {"notes": ["By their coarse meshes of k-points, the list's energies can be several meV off.", "The lowest calculated mixture of competing phases rests on the fitted energy of V, with which that metal's compounds are usually off by 0.1 eV for each of its atoms, and seldom by over 0.3. Alloys and other metal-rich compounds of V are left out in r²SCAN+U, and one of them might lower the mixture.", "Spins are opposed in 3/5 of the V–V pairs at 5.66 Å and in all at 5.70 Å. The spins form alternating (1 1 −1) layers, 4.0 Å apart.", "This is the lowest state found from nine collinear starts. The list's distances and energies, per V, are from rougher runs with fewer k-points, on the structure relaxed from parallel spins. With the two compared states relaxed and with the full k-points, this state lies 32 meV per V below parallel spins. The list leaves out further states, from −14.1 up.", "In its magnetic order, a distortion shifts atoms by up to 0.02 Å, which is averaged out in the structure that is given."]}}